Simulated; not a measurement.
{"formula": "SiCCl3F3", "space_group": "C2/m", "property": "refractive index and optical absorption", "method": {"name": "r²SCAN+rVV10 by independent particles, moved to HSE06's gap, without excitons, local fields, phonons or spin–orbit coupling", "program": "dft", "known_error": "In our tests on three crystals of molecules or rare-gas atoms the refractive index was 6 to 9% too high, partly because their relaxed cells are denser than the measured ones."}, "notes": ["The onsets rest on HSE06's gap, which is too narrow in such crystals, and leave out excitons, which lower a real edge and so take back much of that error, or reverse it. In our two tests, that gap lay 0.3 and 0.4 eV above the measured edge of absorption.", "Coordinates of k are in the reciprocal axes of the conventional cell.", "The remaining notes are on the crystal's structure and ground state.", "In a crystal of molecules, the gap in r²SCAN+rVV10 was typically 35 to 45% narrower than by G₀W₀ in our tests."], "structure": {"cell": {"a": 11.59, "b": 9.191, "c": 6.051, "beta": 94}, "sites": [["Si", "4i", 0.1907, 0, 0.1776], ["C", "4i", 0.3541, 0, 0.2601], ["Cl", "4i", 0.1702, 0, 0.8441], ["Cl", "8j", 0.1242, 0.1816, 0.3049], ["F", "4i", 0.3744, 0, 0.483], ["F", "8j", 0.093, 0.3819, 0.8173]], "relaxed_in": "r²SCAN+rVV10", "starting_structure": "a measured one from the Crystallography Open Database"}, "values": {"refractive_index_at_long_wavelengths": 1.57, "electronic_permittivity": 2.47, "refractive_index_at_589_nm": 1.59, "refractive_index_at_589_nm_by_polarisation": {"nearly perpendicular to the bc plane": 1.53, "along b": 1.61, "at 10° from c": 1.61}, "birefringence_at_long_wavelengths": 0.077, "birefringence_at_589_nm": 0.081, "abbe_number": 57, "onset_of_direct_absorption_at_1_per_μm_eV": 7.87, "onset_above_band_gap_eV": 0.15, "onset_of_direct_absorption_at_10_per_μm_eV": 8.07, "direct_absorption_at_589_nm_per_μm": 0, "efficiency_of_an_ideal_solar_cell_0.5_μm_thick_by_direct_absorption_percent": 0.0}, "ground_state": {"method": "r²SCAN+rVV10", "program": "dft", "energy_above_hull_meV_per_atom": 336, "magnetic_order": "none"}, "notes_on_the_results": {"notes": ["Every transition is moved up by 0.94 eV, which makes the least direct gap 7.72 eV, as in HSE06. That is also its band gap.", "The transition across r²SCAN+rVV10's least direct gap, at the zone-boundary point k = (1, 0, −0.5), is forbidden or nearly so: its Kane energy 2|p|²/m is under 0.01 eV. The first transition at that point whose mean Kane energy is 1 eV or more lies 0.58 eV higher.", "Some polarisation reaches 1 per μm at 7.85 eV, and at 8.08 eV all of them do, a spread of 0.23 eV. The first polarisation lies at 14° from a and the last at 11° from c, 89° apart.", "Up to 15 eV, the mean ε₂, smoothed by 0.1 eV, has peaks of 3.0 at 8.7 eV, 3.0 at 9.8 eV and 5.4 at 11.4 eV.", "The remaining notes are on the crystal's structure and ground state.", "Its volume ends 5% smaller than in the measured structure from which it began. The calculation leaves out thermal and zero-point expansion."]}, "run_times": {"this_property": ["HSE06 single point with band energies (16 atoms, 16 k-points, bands at 1 k-point): 6 s on 16 vCPUs (AMD EPYC).", "r²SCAN+rVV10 single point with independent-particle optics (16 atoms, 54 k-points, 122 bands, k·p interpolation between the k-points): 66 s on 4 vCPUs (Intel Xeon).", "r²SCAN+rVV10 single point with independent-particle optics (16 atoms, 54 k-points, 1 k-point for the optics, 45 empty bands): 40 s on 4 vCPUs (Intel Xeon).", "Together these used 8.7 vCPU-minutes."]}}